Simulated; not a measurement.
{"about": "The threshold displacement energy is the least kinetic energy that one atom of a crystal has to be given for a defect to be left behind. It decides which ions and electrons damage the crystal in plasma etching, ion implantation and electron microscopy, and it depends strongly on the direction of the kick.", "case": "O, bonded to 4 Al, in Al2O3 (corundum structure), kicked in one direction (random direction 2, along [0.96 −1 0.04 0.74], 29° from pointing at a bonded neighbour)", "series": ["Displacing O, bonded to 4 Al, in Al2O3 (corundum structure), as the kick's direction (indexed in hexagonal axes) changes", "Displacing an atom X, bonded to 4 A, in crystals A2X3 of the corundum structure, with the kick's direction fixed (random direction 2, along [0.96 −1 0.04 0.74], 29° from pointing at a bonded neighbour), as the crystal changes"], "method": "Born–Oppenheimer molecular dynamics in r²SCAN, in VASP (plane waves to 400 eV, the PAW files Al_GW, O_GW_new, the Γ point alone, no spin, and Gaussian smearing of 0.1 eV), in a cell of 190 atoms at the lattice constants of r²SCAN. One atom of the relaxed crystal is given the kick, and our own velocity Verlet integrator moves the atoms on VASP's forces. Friction on the half of the atoms that lie farthest from the kick stands in for the rest of the crystal. A trajectory ends once every atom is back on a site of its own element, though not necessarily its first one, or once the damage has stopped changing. What is left is then relaxed, and counts as damage if an atom is still out of place and the cell lies over 0.5 eV above the perfect one. The kick is raised in strides of 20%, or more while no atom gets far, and the first stride that leaves damage is halved. Where an atom first went over 1.8 bonds and came back, at under two thirds of the threshold, the kicks 9.5% on either side are tried too.", "limits": "The nuclei are classical and start at rest, with no thermal or zero-point motion, which would blur the threshold. The electrons stay in their lowest state without spin, so excited states and doping play no part. The cell as a whole is neutral, though a vacancy and an interstitial in it can take opposite charges. Damage counts as lasting if it's still there at the end, however small the barrier to its healing, so much of it may not survive at room temperature. A stronger kick doesn't always leave more damage, and a narrow window of damage can be missed between the kicks that were tried, or below them.", "tests_of_the_method": "The cell's size, the friction and the rules for ending a trajectory were tested without DFT, on 180 thresholds in eight classical models of Si, diamond, SiC, GaN, CdTe, quartz and MgO, against longer runs in cells of about 4,000 atoms with no friction, and with the damage relaxed in both. Of the thresholds for any damage, 60% were the same and 86% within 20%, but 8% differed by over a factor of 1.5, and those for a vacancy and an interstitial did about as well. In the same models a search in steps of 9.5% found a lower window of damage in a tenth of the cases, a median 30% lower. The PAW files' errors at short range are from two free atoms' energy in r²SCAN, in VASP at 400 eV, less that with all electrons, in PySCF. Of 24 relaxed vacancy–interstitial pairs that were drawn at random (in Al2O3, AlN, GaAs, Ge, MgO, Si3N4, SiC, SiGe, SiO2), and run for 0.5 ps at about 250 K, 24 lasted. ", "lab_check": "In oxides this method missed its check against measurements. It sets r²SCAN's least threshold for a vacancy and an interstitial, over 10 to 16 directions, against one study's least threshold for each atom, as measured by irradiation with electrons: Al in Al2O3, 16.4 against 18 eV (−9%, Radiation Effects 74, 181 (1983)); O in Al2O3, 21.6 against 76 eV (−72%, Radiation Effects 74, 181 (1983)); O in MgO, 19.7 against 49 eV (−60%, J. Chem. Phys. 90, 807 (1989)). Other measurements for O in Al2O3 run from 40 to 90 eV. The median error is 60%, against a pass mark of 25%. Of the 3 pairs whose measured values differ by a factor of 1.5 or more, 3 are in the right order, against a mark of 80%, and the error in their log ratios is 81% of those ratios' size, against a mark of 50%. That is 3 of the 6 atoms that were planned, and the rest were left out for their cost and their little use in chips. Our damage may be among any element and has to last only a picosecond or less, whereas a measurement is put down to one element, and sees only defects that last far longer. The cause of the miss isn't known. These lowest pairs were each run for 0.5 ps at about 280 K and at 890 K. That of O in Al2O3 healed in one of its two runs, but the next lowest, at 23.7 eV, lasted, as did the other two.", "crystal_in_r²SCAN": {"name": "Al2O3 (corundum structure)", "axes_in_which_directions_are_indexed_Å": {"a": [4.753, 0.0, 0.0], "b": [-2.376, 4.116, 0.0], "c": [0.0, 0.0, 12.973]}, "volume_per_atom_Å³": 8.46, "masses_Da": {"Al": 26.98, "O": 16.0}, "shortest_distance_between_the_supercell's_images_Å": 12.7, "the_struck_atom's_bonds_Å": {"Al": [1.85, 1.85, 1.97, 1.97]}, "the_struck_atom's_Bader_charge": -1.68, "mean_Bader_charges": {"Al": 2.52, "O": -1.68}}, "direction": {"name": "random direction 2, along [0.96 −1 0.04 0.74], 29° from pointing at a bonded neighbour", "unit_vector": [0.548, -0.341, 0.764], "atoms_near_its_line": [{"element": "Al", "ahead_Å": 1.61, "aside_Å": 0.91}, {"element": "O", "ahead_Å": 2.59, "aside_Å": 0.83}, {"element": "O", "ahead_Å": 3.45, "aside_Å": 1.55}, {"element": "Al", "ahead_Å": 3.63, "aside_Å": 1.29}]}, "threshold_displacement_energy_in_r²SCAN": {"for_any_lasting_damage": {"eV": 44.8, "between_eV": [42.8, 46.9]}, "for_a_vacancy_and_an_interstitial": {"eV": 44.8, "between_eV": [42.8, 46.9]}, "about": "Each is the middle of the two kicks that it lies between. The second needs an empty site: one that is left over when as many sites as possible are each given an atom of their own, within 0.8 of their shortest bond, or 0.65 for an atom of another element that has a nearer site. The second is usually sought up to three times the first, or 153 eV. The first also counts switched bonds and swapped atoms, if they cost over 0.5 eV. Either counts damage among any of the crystal's elements, and not only the struck one."}, "kicks_tried_in_r²SCAN": [{"kick_eV": 11.9, "outcome": "no damage: the crystal healed", "farthest_move_of_the_struck_atom_Å": 1.01, "most_kinetic_energy_of_another_atom_eV": 2.8, "fs": 54, "steps": 25, "drift_in_energy_as_percent_of_the_kick": 1.7}, {"kick_eV": 17.2, "outcome": "no damage: the crystal healed", "farthest_move_of_the_struck_atom_Å": 1.27, "most_kinetic_energy_of_another_atom_eV": 4.1, "fs": 61, "steps": 31, "drift_in_energy_as_percent_of_the_kick": 1.5}, {"kick_eV": 20.6, "outcome": "no damage: the crystal healed", "farthest_move_of_the_struck_atom_Å": 1.44, "most_kinetic_energy_of_another_atom_eV": 4.9, "fs": 78, "steps": 40, "drift_in_energy_as_percent_of_the_kick": 1.3}, {"kick_eV": 24.8, "outcome": "no damage: the crystal healed", "farthest_move_of_the_struck_atom_Å": 1.69, "most_kinetic_energy_of_another_atom_eV": 5.8, "fs": 101, "steps": 51, "drift_in_energy_as_percent_of_the_kick": 1.0}, {"kick_eV": 29.7, "outcome": "no damage: the crystal healed", "farthest_move_of_the_struck_atom_Å": 2.05, "most_kinetic_energy_of_another_atom_eV": 6.8, "fs": 104, "steps": 56, "drift_in_energy_as_percent_of_the_kick": 0.8}, {"kick_eV": 35.7, "outcome": "no damage: the crystal healed", "farthest_move_of_the_struck_atom_Å": 2.47, "most_kinetic_energy_of_another_atom_eV": 7.9, "fs": 105, "steps": 59, "drift_in_energy_as_percent_of_the_kick": 0.8}, {"kick_eV": 42.8, "outcome": "no damage: the crystal healed", "farthest_move_of_the_struck_atom_Å": 2.48, "most_kinetic_energy_of_another_atom_eV": 9.4, "fs": 208, "steps": 92, "drift_in_energy_as_percent_of_the_kick": 0.2}, {"kick_eV": 46.9, "outcome": "damage (empty sites: 1 O; atoms between sites or sharing one: 2 O)", "farthest_move_of_the_struck_atom_Å": 2.97, "most_kinetic_energy_of_another_atom_eV": 12.6, "stored_energy_eV": 11.25, "fs": 469, "steps": 173, "drift_in_energy_as_percent_of_the_kick": 0.3}, {"kick_eV": 51.4, "outcome": "damage (empty sites: 1 O; atoms between sites or sharing one: 2 O)", "farthest_move_of_the_struck_atom_Å": 3.08, "most_kinetic_energy_of_another_atom_eV": 16.4, "stored_energy_eV": 11.68, "fs": 347, "steps": 150, "drift_in_energy_as_percent_of_the_kick": 0.4}], "course_of_the_weakest_damaging_kick_in_r²SCAN": {"kick_eV": 46.9, "columns": ["fs", "the struck atom's distance from its site, Å", "its kinetic energy, eV", "the cell's potential energy, eV"], "rows": [[2.84, 0.66, 39.48, 7.28], [3.81, 0.86, 32.56, 13.62], [5.93, 1.22, 22.47, 18.19], [8.52, 1.58, 20.93, 14.87], [12.81, 2.06, 10.8, 18.99], [19.08, 2.44, 1.02, 25.61], [28.35, 2.37, 1.9, 28.17], [42.49, 2.45, 1.23, 32.57], [63.22, 2.77, 0.55, 33.5], [92.59, 2.77, 0.84, 27.01], [139.61, 2.69, 1.08, 25.88], [211.01, 2.94, 0.15, 24.0], [311.82, 2.69, 0.14, 19.3], [469.31, 2.66, 0.03, 15.49]], "highest_potential_energy": {"eV": 34.05, "as_percent_of_the_kick": 73, "fs": 54.2, "the_struck_atom's_distance_from_its_site_Å": 2.58}, "most_kinetic_energy_of_another_atom": {"element": "O", "eV": 12.58, "fs": 15.4}, "closest_approaches_Å": {"Al–Al": 2.03, "Al–O": 1.18, "O–O": 1.11}, "error_of_the_PAW_files_for_two_free_atoms_that_close_as_percent_of_the_kick": {"Al–O": -0.2, "O–O": 0.7}}, "what_it_leaves_in_r²SCAN": {"kick_eV": 46.9, "the_struck_atom_ends": "on another site of its own element, 2.7 Å from its start", "empty_sites": [{"element": "O", "from_the_struck_atom's_site_Å": 0.0}], "atoms_out_of_place": 2, "those_atoms": [{"atom": "another O (number 9)", "moved_Å": 2.96, "nearest_site": "O", "from_that_site_Å": 1.12, "from_the_nearest_empty_site_or_its_periodic_image_Å": 5.5, "neighbours_Å": [["Al", 1.86], ["Al", 1.88], ["Al", 1.89], ["Al", 1.9]]}, {"atom": "another O (number 58)", "moved_Å": 1.11, "nearest_site": "O", "from_that_site_Å": 1.11, "from_the_nearest_empty_site_or_its_periodic_image_Å": 7.45, "neighbours_Å": [["Al", 1.85], ["Al", 1.86], ["Al", 1.89], ["Al", 1.94]]}], "atoms_that_took_a_like_atom's_site": 1, "stored_energy_eV": 11.25, "stored_as_percent_of_the_kick": 24}, "energies_by_method": {"about": "Single points in VASP, without spin, on the r²SCAN structures from the kick of 46.9 eV, each less the perfect cell's energy in the same method. They show how far the methods agree on the energies behind the threshold, and aren't thresholds themselves.", "potential_energy_of_its_highest_frame": {"r²SCAN": {"eV": 34.05}, "PBEsol": {"eV": 32.27, "percent_over_r²SCAN": -5.2}, "RPBE": {"eV": 33.32, "percent_over_r²SCAN": -2.1}, "HSE06": {"eV": 34.38, "percent_over_r²SCAN": 1.0}, "with_other_settings": {"r²SCAN on four k-points": {"eV": 34.07, "percent_over_r²SCAN": 0.1}}, "the_methods_agree_on_its_sign": true}, "energy_stored_in_the_relaxed_damage": {"r²SCAN": {"eV": 11.25}, "PBEsol": {"eV": 10.6, "percent_over_r²SCAN": -5.8}, "RPBE": {"eV": 11.07, "percent_over_r²SCAN": -1.6}, "HSE06": {"eV": 11.09, "percent_over_r²SCAN": -1.5}, "with_other_settings": {"r²SCAN on four k-points": {"eV": 11.26, "percent_over_r²SCAN": 0.0}}, "the_methods_agree_on_its_sign": true}, "spin": "In r²SCAN, a start from parallel moments on the atoms around the damage finds no lower state with spin."}, "projectiles_from_r²SCAN's_threshold_for_any_damage": {"about": "The least energy with which each could hand a free atom of this element 44.8 eV, in one head-on collision. These aren't a real ion's thresholds: it loses energy on its way in and pushes on several atoms at once, but in a compound can hand on more by way of another element's atom.", "ions_eV": {"H": 201.0, "He": 70.0, "B": 46.5, "F": 45.1, "Ar": 54.9, "As": 77.2, "Xe": 116.0}, "electron_keV": 260.0}, "structures": {"about": "Lengths are in Å, positions are Cartesian, and atoms are counted from 0.", "primitive_cell": {"symbols": ["Al", "Al", "Al", "Al", "O", "O", "O", "O", "O", "O"], "cell": [[2.3763, 1.3719, 4.3244], [-2.3763, 1.3719, 4.3244], [0.0, -2.7439, 4.3244]], "positions": [[0.0, 0.0, 8.4078], [0.0, 0.0, 4.5653], [0.0, 0.0, 11.0518], [0.0, 0.0, 1.9213], [-0.9205, -1.3719, 5.4054], [0.9205, 1.3719, 7.5676], [1.6484, -0.1112, 5.4054], [-1.6484, 0.1112, 7.5676], [-0.7279, 1.4831, 5.4054], [0.7279, -1.4831, 7.5676]]}, "struck_atom_of_the_primitive_cell": 4, "supercell_in_primitive_vectors": [[2, -3, 0], [-3, 0, 2], [0, 2, -3]], "struck_atom_of_the_supercell": {"number": 4, "starts_at": [-5.671, -4.116, -3.243]}, "supercell_after_the_kick_of_46.9_eV": {"symbols": ["Al", "Al", "Al", "Al", "O", "O", "O", "O", "O", "O", "Al", "Al", "Al", "Al", "O", "O", "O", "O", "O", "O", "Al", "Al", "Al", "Al", "O", "O", "O", "O", "O", "O", "Al", "Al", "Al", "Al", "O", "O", "O", "O", "O", "O", "Al", "Al", "Al", "Al", "O", "O", "O", "O", "O", "O", "Al", "Al", "Al", "Al", "O", "O", "O", "O", "O", "O", "Al", "Al", "Al", "Al", "O", "O", "O", "O", "O", "O", "Al", "Al", "Al", "Al", "O", "O", "O", "O", "O", "O", "Al", "Al", "Al", "Al", "O", "O", "O", "O", "O", "O", "Al", "Al", "Al", "Al", "O", "O", "O", "O", "O", "O", "Al", "Al", "Al", "Al", "O", "O", "O", "O", "O", "O", "Al", "Al", "Al", "Al", "O", "O", "O", "O", "O", "O", "Al", "Al", "Al", "Al", "O", "O", "O", "O", "O", "O", "Al", "Al", "Al", "Al", "O", "O", "O", "O", "O", "O", "Al", "Al", "Al", "Al", "O", "O", "O", "O", "O", "O", "Al", "Al", "Al", "Al", "O", "O", "O", "O", "O", "O", "Al", "Al", "Al", "Al", "O", "O", "O", "O", "O", "O", "Al", "Al", "Al", "Al", "O", "O", "O", "O", "O", "O", "Al", "Al", "Al", "Al", "O", "O", "O", "O", "O", "O"], "cell": [[11.8813, -1.3719, -4.3244], [-7.1288, -9.6036, -4.3244], [-4.7525, 10.9755, -4.3244]], "positions": [[-4.73, -2.73, -0.24], [-4.62, -2.53, -4.26], [-4.73, -2.75, 2.4], [-4.74, -2.76, -6.8], [-3.98, -4.25, -1.1], [-3.87, -1.33, -1.09], [-3.17, -2.8, -3.3], [-6.35, -2.69, -1.14], [-5.46, -1.26, -3.27], [-1.34, -4.0, 0.15], [-4.76, -5.49, 4.09], [-4.74, -5.49, 0.32], [-4.73, -5.48, 6.75], [-4.55, -5.69, -2.25], [-5.68, -6.86, 1.08], [-3.88, -4.11, 3.26], [-3.12, -5.63, 1.11], [-6.41, -5.38, 3.24], [-5.49, -4.01, 1.07], [-4.08, -7.0, 3.25], [-7.13, 1.38, -0.23], [-7.14, 1.35, -4.08], [-7.13, 1.37, 2.4], [-7.11, 1.36, -6.73], [-8.02, -0.02, -3.22], [-6.22, 2.73, -1.09], [-5.48, 1.26, -3.24], [-8.78, 1.46, -1.07], [-7.87, 2.82, -3.22], [-6.4, -0.13, -1.08], [2.35, -6.84, -0.25], [2.35, -6.86, -4.07], [2.37, -6.86, 2.37], [2.36, -6.87, -6.71], [1.47, -8.25, -3.26], [3.3, -5.48, -1.08], [4.03, -6.96, -3.26], [0.74, -6.77, -1.1], [1.63, -5.38, -3.23], [3.11, -8.32, -1.09], [-0.07, -2.7, -0.32], [-0.03, -2.74, -4.08], [0.06, -2.79, 2.5], [0.01, -2.77, -6.72], [-0.94, -4.09, -3.17], [0.91, -1.35, -1.09], [1.63, -2.85, -3.24], [-1.65, -2.36, -1.26], [-0.73, -1.21, -3.29], [0.73, -4.23, -1.07], [-0.07, -5.32, 3.75], [-0.05, -5.37, 0.41], [0.0, -5.5, 6.64], [-0.02, -5.54, -2.38], [-0.94, -6.88, 1.07], [1.14, -3.97, 3.44], [1.7, -5.59, 1.07], [-1.85, -5.54, 3.45], [-0.41, -4.52, 2.02], [0.71, -6.92, 3.22], [-2.38, 1.43, -0.24], [-2.36, 1.41, -4.11], [-2.37, 1.37, 2.39], [-2.37, 1.37, -6.74], [-3.31, 0.05, -3.28], [-1.43, 2.8, -1.06], [-0.73, 1.29, -3.25], [-4.02, 1.52, -1.09], [-3.1, 2.86, -3.24], [-1.66, 0.0, -1.09], [-2.38, -1.38, 4.06], [-2.39, -1.32, 0.19], [-2.34, -1.37, 6.7], [-2.41, -1.32, -2.49], [-3.32, -2.7, 1.06], [-1.45, -0.01, 3.23], [-0.75, -1.53, 1.07], [-4.03, -1.26, 3.23], [-3.1, 0.13, 1.07], [-1.67, -2.85, 3.23], [-4.75, 2.74, 4.06], [-4.77, 2.8, 0.25], [-4.75, 2.75, 6.71], [-4.76, 2.76, -2.4], [-5.67, 1.37, 1.07], [-3.82, 4.1, 3.24], [-3.09, 2.65, 1.06], [-6.41, 2.83, 3.25], [-5.48, 4.19, 1.14], [-4.02, 1.27, 3.23], [4.75, -2.74, -0.25], [4.74, -2.73, -4.06], [4.78, -2.73, 2.4], [4.8, -2.74, -6.72], [3.83, -4.12, -3.25], [5.67, -1.38, -1.09], [6.38, -2.85, -3.26], [3.09, -2.64, -1.07], [4.01, -1.26, -3.24], [5.48, -4.22, -1.09], [2.39, 1.36, -0.24], [2.37, 1.38, -4.07], [2.37, 1.29, 2.42], [2.36, 1.35, -6.72], [1.45, 0.01, -3.23], [3.29, 2.72, -1.09], [4.02, 1.26, -3.25], [0.74, 1.51, -1.07], [1.63, 2.86, -3.23], [3.1, -0.12, -1.08], [2.4, -1.4, 4.11], [2.36, -1.4, 0.24], [2.39, -1.38, 6.75], [2.36, -1.36, -2.4], [1.42, -2.77, 1.09], [3.3, -0.04, 3.25], [4.02, -1.49, 1.08], [0.75, -1.26, 3.26], [1.64, 0.09, 1.08], [3.2, -2.84, 3.28], [-0.1, 5.49, -0.35], [-0.01, 5.49, -4.09], [-0.11, 5.47, 2.55], [0.0, 5.49, -6.72], [-0.9, 4.12, -3.23], [0.95, 6.84, -1.02], [1.62, 5.38, -3.23], [-1.66, 5.59, -1.09], [-0.71, 6.97, -3.22], [0.79, 4.06, -1.0], [0.01, 2.73, 4.09], [0.04, 2.74, 0.26], [0.0, 2.75, 6.73], [0.0, 2.75, -2.4], [-0.9, 1.38, 1.09], [0.98, 4.14, 3.2], [1.67, 2.63, 1.12], [-1.62, 2.86, 3.22], [-0.6, 4.29, 1.11], [0.73, 1.25, 3.25], [0.0, 0.0, 8.4], [0.01, -0.01, 4.56], [-0.02, 0.03, 11.04], [-0.02, -0.04, 1.91], [-0.9, -1.38, 5.4], [0.9, 1.36, 7.56], [1.65, -0.12, 5.41], [-1.64, 0.13, 7.55], [-0.73, 1.48, 5.39], [0.73, -1.49, 7.57], [-2.42, 6.87, 4.12], [-2.33, 6.85, 0.35], [-2.4, 6.85, 6.74], [-2.36, 6.88, -2.36], [-3.21, 5.49, 1.14], [-1.43, 8.19, 3.25], [-0.59, 6.69, 1.1], [-4.05, 6.96, 3.25], [-3.05, 8.35, 1.15], [-1.68, 5.38, 3.3], [7.14, -1.28, 4.06], [7.14, -1.37, 0.22], [7.13, -1.33, 6.73], [7.13, -1.37, -2.42], [6.21, -2.75, 1.08], [8.06, 0.03, 3.22], [8.8, -1.48, 1.05], [5.5, -1.27, 3.24], [6.41, 0.09, 1.07], [7.87, -2.75, 3.16], [4.74, 5.48, -0.14], [4.72, 5.46, -4.11], [4.96, 5.52, 2.78], [4.88, 5.5, -6.88], [3.78, 4.14, -3.18], [5.66, 6.85, -1.07], [6.42, 5.39, -3.3], [3.08, 5.64, -1.04], [4.03, 6.97, -3.25], [5.48, 4.02, -1.07], [4.79, 2.67, 4.1], [4.76, 2.73, 0.22], [4.7, 2.72, 6.76], [4.76, 2.75, -2.41], [3.83, 1.35, 1.09], [5.59, 3.85, 3.02], [6.43, 2.59, 1.03], [3.11, 2.75, 3.32], [3.95, 4.19, 1.0], [5.49, 1.19, 3.25]]}}, "run_times": ["r²SCAN relaxation of the crystal's own cell in VASP (10 atoms): 78 s on 16 vCPUs (AMD EPYC).", "r²SCAN relaxation in VASP (190 atoms): 475 s on 32 vCPUs (AMD EPYC).", "a leg of a r²SCAN trajectory in VASP, 20 runs (190 atoms): 1,160 to 7,813 s each on 32 vCPUs (AMD EPYC, Intel Xeon).", "r²SCAN relaxation after a trajectory, in VASP, 2 runs (190 atoms): 554 to 644 s each on 32 vCPUs (AMD EPYC).", "single points in VASP (r²SCAN, PBEsol, RPBE), 3 runs (190 atoms): 118 to 703 s each on 32 vCPUs (AMD EPYC, Intel Xeon).", "single point in VASP (r²SCAN), 4 runs (190 atoms): 237 to 1,230 s each on 32 vCPUs (AMD EPYC).", "single points in VASP (r²SCAN, HSE06), 3 runs (190 atoms): 746 to 1,579 s each on 32 vCPUs (AMD EPYC).", "r²SCAN single point in VASP, with Bader's charges by critic2 (190 atoms): 174 s on 32 vCPUs (AMD EPYC)."]}